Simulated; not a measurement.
{"formula": "Rb2Y2NpO6", "space_group": "C2/m", "property": "Mössbauer parameters", "of": {"nucleus": "237Np"}, "method": {"name": "r²SCAN", "program": "dft", "known_error": "In our tests its isomer shifts missed 6 measured ones by 6 mm/s on average, of a range of 92."}, "notes": ["The parameters are for atoms at rest. They are calculated with harder PAW data than usual. Velocities are for the γ ray of 59.54 keV. They are calculated without the U, on the structure and in the magnetic order that r²SCAN+U gave. The coupling is eQVzz, for the ground level's tabulated quadrupole moment Q of +3886 mb (Stone, IAEA, INDC(NDS)-0833, 2021).", "The isomer shift is against NpAl₂, from the density at the nucleus by a straight line that is fitted to the measured shifts of 6 sites. So few sites, of which only one is in a metal, make the known error itself unsure. The one of Np(VI) was missed by 16 mm/s when it was left out of the fit. We haven't compared this nucleus's calculated couplings with measured ones.", "Spin–orbit coupling is left out, which can move the gradients at and beside Np. In our tests it moved some heavy elements' by next to nothing, and Bi's in Bi₂Se₃ by over half.", "The gradients are those of the magnetic state, whose order, uneven filling of the orbitals or slight distortion can give a site a gradient or an asymmetry that the structure's symmetry forbids.", "The remaining notes are on the crystal's structure and ground state.", "The ground state's moments on neptunium are the spins alone, without the orbital moments that spin–orbit coupling brings. The real moments on neptunium, and their order, may be quite different, or they may vanish.", "With spin–orbit coupling a gap in r²SCAN+U is usually too narrow, so it needn't be nearer the real one than the gap without.", "r²SCAN+U can choose the wrong magnetic order, or give one to a crystal that really has none."], "caution": "The crystal's structure or ground state is in some doubt; see the notes after the results.", "structure": {"cell": {"a": 6.04, "b": 10.444, "c": 6.929, "beta": 107.35}, "sites": [["Rb", "4g", 0, 0.1694, 0], ["Y", "4h", 0, 0.3344, 0.5], ["Np", "2c", 0, 0, 0.5], ["O", "4i", 0.2675, 0, 0.3354], ["O", "8j", 0.2181, 0.1679, 0.6652]], "relaxed_in": "r²SCAN+U (U = 1 eV on Np)", "starting_structure": "a calculated one from the Alexandria database"}, "values": {"sites": {"Np": {"isomer_shift_mm_per_s": -7, "quadrupole_coupling_mm_per_s": null}}}, "ground_state": {"method": "r²SCAN+U", "program": "dft", "energy_above_hull_meV_per_atom": 30, "magnetic_order": "antiferromagnetic", "kind_of_order_is_decided_in_this_method": false}, "notes_on_the_results": {"notes": ["At Np the calculation gives a quadrupole coupling eQVzz of +113.21 mm/s, from Vzz = +57.9 at 64° to its shortest bond (to O) and η = 0.02, with Vzz in 10²¹ V/m².", "No quadrupole coupling is given as a value, since the f shell may be partly filled, and this calculation can't be relied on for which of its orbitals are filled.", "No hyperfine field is given, since at Np it usually comes mostly from the 5f electrons' orbital moment, which needs spin–orbit coupling.", "The remaining notes are on the crystal's structure and ground state.", "The magnetic order is undecided, since the lowest states are too close to rank with confidence.", "The gap depends on the order: in r²SCAN+U and on the same k-points, another state, with a net moment of 3.0 μB per formula unit, has a gap that is 0.11 eV narrower.", "The electrons with a U may settle in several states, and this is the lowest that a search found in this cell."]}, "run_times": {"this_property": ["r²SCAN single point (22 atoms, 24 k-points, spin-polarised): 21 s on 4 vCPUs (AMD EPYC).", "r²SCAN single point (22 atoms, 90 k-points, spin-polarised): 37 s on 16 vCPUs (Intel Xeon).", "r²SCAN single point with electric field gradients (22 atoms, 90 k-points, spin-polarised, 800 eV cutoff): 67 s on 16 vCPUs (AMD EPYC).", "Together these used 29 vCPU-minutes."]}}